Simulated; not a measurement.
{"formula": "NiMnTi2O6", "space_group": "R3", "property": "phonon spectrum", "method": {"name": "harmonic phonons by finite displacements in r²SCAN+U", "program": "The DFT code for the forces and phonopy 4.13 for the interpolation, with our own scripts for the force constants and sums", "known_error": "In our tests of r²SCAN on magnetic insulators, mostly with a U, the highest optical frequency at Γ, without any longitudinal shift, was typically 1% from the measured one and at worst 35% (17 crystals), and the entropy, which lacks the spins' part, up to 22% too low (4)."}, "notes": ["The force constants are from frozen waves at 4 distinct wavevectors, on a superlattice that is at least 10 Å across.", "The LO–TO splitting is from Born charges and ε∞ found by perturbation theory with PBEsol+U, on the crystal as relaxed in PBEsol+U, with a U of 3.9 eV on Mn and 6.2 eV on Ni, so the longitudinal modes and the highest frequency are less sure than the rest.", "The optical frequencies at Γ are without the shift of the longitudinal modes.", "The sums over the modes are given whether or not the crystal survives to each temperature, and leave out anharmonicity, thermal expansion and the spins' part.", "An instability between the calculated wavevectors could be missed, as could a weak one to a uniform strain.", "The Debye temperature is that of a Debye spectrum with the same mean frequency, and can lie far from the usual one, which rests on the sound waves.", "The dispersion's lines are in the reciprocal axes of the conventional cell, and run from Γ up to the wave that doubles the primitive cell. A point with * is interpolated, which is least sure for the lowest branches, and can make a real mode imaginary. At ζ = 0 the longitudinal modes have their shift for that direction.", "Wavevectors q are in the reciprocal axes of the conventional cell.", "The remaining notes are on the crystal's structure and ground state.", "In our tests on oxides, the gap in r²SCAN with a U missed measured ones by 0.5 eV on average, and was about as often too wide as too narrow.", "r²SCAN+U can choose the wrong magnetic order, or give one to a crystal that really has none."], "structure": {"cell": {"a": 5.096, "c": 14.015}, "sites": [["Ni", "3a", 0, 0, 0], ["Mn", "3a", 0, 0, 0.2896], ["Ti", "3a", 0, 0, 0.5016], ["Ti", "3a", 0, 0, 0.7933], ["O", "9b", 0.0132, 0.3169, 0.4046], ["O", "9b", 0.0505, 0.6993, 0.562]], "relaxed_in": "r²SCAN+U (U = 2.4 eV on Ni, 1.7 eV on Mn and 1.4 eV on Ti)", "starting_structure": "a calculated one from the Alexandria database"}, "values": {"has_imaginary_modes": false, "highest_frequency_cm-1": 747, "optical_frequencies_at_gamma_cm-1": [172, 211, 211, 231, 231, 243, 260, 275, 275, 297, 297, 339, 339, 372, 380, 421, 421, 467, 467, 471, 493, 528, 528, 606, 606, 671, 695], "highest_longitudinal_frequency_at_gamma_cm-1": 743, "frequencies_at_zone_boundary_cm-1": {"q = (0, 0, 3/2)": [121, 121, 143, 143, 166, 206, 230, 230, 238, 243, 291, 291, 315, 315, 355, 359, 359, 383, 389, 389, 473, 473, 489, 557, 557, 583, 583, 604, 679, 747], "q = (1/2, 0, 1/2)": [122, 131, 137, 153, 157, 184, 234, 245, 257, 274, 277, 286, 302, 313, 324, 353, 360, 398, 414, 424, 439, 458, 466, 511, 550, 574, 638, 662, 697, 745], "q = (0, 1/2, 1)": [122, 139, 147, 165, 174, 191, 204, 218, 243, 263, 278, 290, 308, 325, 334, 351, 371, 374, 406, 420, 446, 459, 495, 511, 584, 597, 602, 655, 701, 712]}, "dispersion_cm-1": {"(ζ, 0, 0)": {"ζ = 0": [0, 0, 0, 172, 211, 213, 231, 231, 243, 260, 275, 278, 297, 335, 339, 365, 372, 380, 421, 456, 467, 471, 477, 493, 528, 606, 606, 671, 695, 743], "ζ = 3/4*": [99, 126, 153, 165, 177, 202, 204, 221, 246, 263, 280, 292, 304, 328, 340, 347, 367, 378, 409, 422, 451, 463, 493, 538, 557, 567, 614, 637, 684, 741], "ζ = 3/2": [122, 139, 147, 165, 174, 191, 204, 218, 243, 263, 278, 290, 308, 325, 334, 351, 371, 374, 406, 420, 446, 459, 495, 511, 584, 597, 602, 655, 701, 712]}, "(ζ, ζ, 0)": {"ζ = 0": [0, 0, 0, 172, 211, 213, 231, 231, 243, 260, 275, 278, 297, 335, 339, 365, 372, 380, 421, 456, 467, 471, 477, 493, 528, 606, 606, 671, 695, 743], "ζ = 1/3*": [125, 139, 148, 157, 166, 188, 203, 230, 250, 273, 291, 298, 315, 324, 335, 348, 364, 366, 403, 417, 447, 462, 474, 489, 566, 590, 635, 666, 709, 715], "ζ = 1/2": [122, 139, 147, 165, 174, 191, 204, 218, 243, 263, 278, 290, 308, 325, 334, 351, 371, 374, 406, 420, 446, 459, 495, 511, 584, 597, 602, 655, 701, 712]}, "(0, 0, ζ)": {"ζ = 0": [0, 0, 0, 176, 211, 211, 231, 231, 243, 275, 275, 297, 297, 322, 339, 339, 374, 381, 421, 421, 467, 467, 474, 528, 528, 591, 606, 606, 686, 736], "ζ = 3/4*": [70, 72, 128, 176, 180, 186, 226, 230, 237, 280, 286, 297, 308, 309, 343, 352, 365, 382, 401, 410, 469, 474, 482, 539, 540, 596, 598, 599, 682, 742], "ζ = 3/2": [121, 121, 143, 143, 166, 206, 230, 230, 238, 243, 291, 291, 315, 315, 355, 359, 359, 383, 389, 389, 473, 473, 489, 557, 557, 583, 583, 604, 679, 747]}}, "density_of_states": {"bin_width_cm-1": 40, "percent_of_modes": [0, 1, 3, 8, 8, 8, 8, 9, 9, 7, 6, 8, 5, 2, 5, 4, 3, 4, 3]}, "mean_frequency_cm-1": 369, "mean_frequency_by_element_cm-1": {"Ni": 209, "Mn": 197, "Ti": 323, "O": 440}, "debye_temperature_of_the_mean_frequency_K": 708, "widest_gap_cm-1": 0, "zero_point_energy_meV_per_atom": 68.6, "vibrational_free_energy_meV_per_atom": {"50 K": 69, "100 K": 68, "200 K": 61, "298 K": 47, "600 K": -32, "1000 K": -193}, "vibrational_entropy_J_per_K_mol_atoms": {"50 K": 0.6, "100 K": 3.1, "200 K": 10.4, "298 K": 17.2, "600 K": 32.1, "1000 K": 44.2}, "isochoric_heat_capacity_J_per_K_mol_atoms": {"50 K": 1.6, "100 K": 6.5, "200 K": 14.7, "298 K": 18.9, "600 K": 23.1, "1000 K": 24.2}, "isochoric_specific_heat_at_298_K_J_per_g_K": 0.62, "mean_on_site_force_constant_N_per_m": {"Ni": 171, "Mn": 149, "Ti": 370, "O": 205}, "rms_displacement_along_one_axis_at_298_K_Å": {"Ni": 0.067, "Mn": 0.074, "Ti": 0.063, "O": 0.073}, "rms_displacement_along_one_axis_at_0_K_Å": {"Ni": 0.039, "Mn": 0.042, "Ti": 0.038, "O": 0.053}, "rms_displacement_by_axis_at_298_K_Å": {"Ni": {"c": 0.068, "perpendicular to c": 0.066}, "Mn": {"c": 0.077, "perpendicular to c": 0.073}, "Ti": {"c": 0.064, "perpendicular to c": 0.062}, "O": {"c": 0.076, "perpendicular to c": 0.071}}}, "ground_state": {"method": "r²SCAN+U", "program": "dft", "energy_above_hull_meV_per_atom": 4, "magnetic_order": "antiferromagnetic"}, "notes_on_the_results": {"notes": ["The zone's boundary is listed only where a wave doubles the cell. The softest mode there has 47% of its kinetic energy on Ti, 28% on O and 25% on Mn, and moves the atoms mostly perpendicular to c. Ti moves furthest.", "The spectrum has no gap wider than 6 cm⁻¹.", "The forces are those of its calculated antiferromagnetic order at 0 K."]}, "run_times": {"this_property": ["r²SCAN+U single point, 93 runs (spin-polarised): from 10 s (20 atoms, 108 k-points) to 1.9 min (40 atoms, 54 k-points) on 16 vCPUs, summing to 80 min.", "PBEsol+U single point (20 atoms, 49 k-points, spin-polarised): 16 s on 4 vCPUs (Intel Xeon).", "PBEsol+U single point (20 atoms, 242 k-points, spin-polarised): 15 s on 16 vCPUs (Intel Xeon).", "PBEsol+U relaxation (20 atoms, 49 k-points, spin-polarised, 6 steps): 14 s on 16 vCPUs (Intel Xeon).", "PBEsol+U single point with band energies, 3 runs (20 atoms, 242 k-points, spin-polarised): from 14 s (bands at 48 k-points) to 27 s (bands at 37 k-points) on 16 vCPUs, summing to 67 s.", "PBEsol+U DFPT permittivity and Born charges with their ground state (20 atoms, 81 k-points, further k-points of its own for the field's response, spin-polarised): 46 s on 16 vCPUs (Intel Xeon).", "phonopy, phonon spectrum and thermal properties from given force constants (10 atoms): 6 s on 4 vCPUs (AMD EPYC).", "phonopy, phonon density of states from given force constants (10 atoms): 3 s on 4 vCPUs (AMD EPYC).", "phonopy, phonon dispersion from given force constants (10 atoms): 2 s on 4 vCPUs (AMD EPYC).", "Together these used 22 vCPU-hours."]}}